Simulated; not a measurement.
{"material": "amorphous Ta₇₄Bi₁₄Ti₁₂ oxide", "nominal_atomic_percent": {"Bi": 4.24, "O": 69.7, "Ta": 22.42, "Ti": 3.64}, "how_its_cells_were_made": "The learned potential PET-MAD-S 1.6 cooled 6 melts of about 99 atoms (starting temperature 4000 to 4400 K) at 88 to 98 K/ps, with its pressure corrected to DFT's, to 45% of their starting temperature, and then to 300 K in a few ps. VASP, in r²SCAN+rVV10 without spin, then relaxed each glass's atoms and volume at 0 K. Springs kept the hot anions from pairing. So fast a quench leaves more disorder than a real glass has, and the composition may really crystallise or unmix.", "cell": "Number 5 of 6. One cell's values scatter about the glass's.", "atoms_in_the_cell": {"Bi": 4, "O": 67, "Ta": 22, "Ti": 3}, "structure": {"method": "A learned potential's quench, last relaxed in r²SCAN+rVV10 by our DFT code.", "cubic_cell_side_angstrom": 10.818, "positions_angstrom": {"Bi": [[4.72, 3.41, 0.85], [7.22, 0.88, 3.06], [5.26, 9.34, 7.27], [2.02, 0.13, 6.65]], "O": [[5.55, 1.53, 1.27], [4.89, 9.11, 5.03], [2.55, 5.92, 1.42], [8.59, 10.63, 1.53], [8.55, 3.49, 3.74], [5.22, 3.08, 9.57], [10.11, 9.37, 4.02], [9.18, 1.08, 8.32], [0.93, 2.05, 5.6], [1.69, 6.76, 5.15], [8.68, 9.79, 9.69], [9.39, 1.04, 3.39], [7.59, 5.6, 2.63], [7.57, 9.75, 4.21], [6.57, 1.91, 5.48], [3.9, 7.06, 6.06], [1.81, 6.8, 8.11], [10.52, 4.36, 1.89], [8.82, 5.44, 5.44], [0.25, 2.99, 8.9], [9.01, 0.84, 5.71], [5.02, 6.67, 0.74], [9.81, 8.16, 1.04], [10.77, 8.36, 9.31], [1.34, 10.75, 8.96], [0.5, 5.85, 10.71], [0.55, 10.33, 1.89], [3.64, 2.03, 4.47], [8.83, 2.33, 1.21], [4.84, 2.91, 7.21], [2.77, 7.95, 10.33], [6.23, 9.7, 0.04], [7.63, 9.47, 6.79], [0.71, 5.0, 6.81], [10.62, 0.76, 10.5], [2.34, 3.74, 10.32], [4.52, 10.5, 9.4], [0.61, 2.02, 3.23], [2.46, 3.77, 2.56], [3.47, 9.59, 1.27], [6.12, 4.76, 6.18], [9.55, 5.67, 8.57], [7.06, 7.91, 1.84], [2.66, 1.96, 8.23], [4.27, 0.39, 6.89], [7.92, 7.44, 10.26], [2.88, 9.09, 7.54], [4.37, 7.7, 3.06], [10.42, 6.8, 3.4], [7.5, 3.4, 8.05], [9.39, 3.13, 6.46], [6.67, 7.02, 4.56], [9.87, 7.7, 5.96], [6.73, 4.21, 0.89], [0.95, 2.39, 0.87], [5.66, 10.15, 2.46], [8.8, 5.47, 0.41], [4.05, 5.22, 8.0], [6.38, 5.61, 9.53], [3.09, 4.28, 5.48], [1.93, 8.03, 2.72], [0.33, 4.24, 4.47], [10.51, 10.0, 7.08], [2.23, 9.62, 4.83], [3.41, 1.39, 10.63], [6.41, 0.94, 8.11], [5.74, 4.0, 3.83]], "Ta": [[2.73, 5.77, 6.81], [5.86, 4.43, 8.21], [4.46, 1.46, 8.62], [1.41, 4.44, 0.96], [10.6, 6.15, 5.1], [7.19, 5.24, 4.52], [10.44, 1.13, 1.68], [6.89, 6.2, 0.62], [9.16, 9.51, 5.79], [3.4, 7.56, 1.25], [7.85, 1.71, 7.2], [9.87, 6.77, 10.05], [5.04, 3.01, 5.31], [7.97, 9.21, 0.48], [2.0, 3.14, 4.26], [10.01, 2.32, 4.72], [4.71, 10.73, 0.57], [6.16, 8.64, 3.58], [0.07, 8.57, 2.57], [1.46, 1.81, 9.85], [8.69, 4.08, 1.83], [3.1, 8.08, 4.55]], "Ti": [[10.26, 4.14, 7.76], [1.84, 8.42, 8.86], [10.17, 10.47, 8.94]]}}, "density": {"method": "The volume that VASP's r²SCAN+rVV10 gave after the learned potential's quench.", "known_error": "It was 4% from the measured density (root mean square) in 45 oxide glasses and dense films.", "g_per_cm3": 7.91}, "thermal_conductivity": {"method": "Calculated by the harmonic theory of Allen and Feldman, in r²SCAN+rVV10 without spin, by our plane-wave PAW DFT code. That relaxed the cell's atoms again at its volume, to 0.003 eV/Å, and found its force constants by perturbation theory, at 500 eV and Γ. They were interpolated to 4×4×4 wavevectors, with the long-ranged forces of the Born charges. A mode's diffusivity sums its couplings to the others by the heat flux, and we gave that sum's delta function a Gaussian's standard deviation of 1.2 meV, which is four spacings of the lower half of the modes. The modes have Bose–Einstein statistics, and the structure is frozen at every temperature. Anharmonicity, the long free paths of sound waves, any electrons' heat and a film's interfaces are left out.", "known_error": "It usually reads low, and it failed its check on films. For about 55 bulk oxide glasses at room temperature, it gave a median 0.8 of the measured value, and 0.65 to 1.1 for eight in ten. About a quarter of those were measured as diffusivities, which we multiplied by our own heat capacities. For 19 oxide and nitride films the median was 0.8 too, but that range was 0.5 to 1.6, and it predicted the changes between one laboratory's films no better than assuming none. In–Zn and In–Ga–Zn oxides read 0.45 to 0.75, and no oxide of Hf or Zr could be checked. Other temperatures are nearly unchecked, and the cold values can be much lower still, as Si₃N₄'s was at 100 K.", "at_300_k_w_per_m_k": 0.758, "along_x_y_and_z_at_300_k_w_per_m_k": [0.8, 0.764, 0.711], "by_temperature_w_per_m_k": {"100 K": 0.359, "150 K": 0.503, "200 K": 0.614, "250 K": 0.697, "300 K": 0.758, "400 K": 0.839, "500 K": 0.885, "600 K": 0.914}}, "dielectric_response": {"method": "Perturbation theory in r²SCAN+rVV10 by our DFT code, on a shifted 2×2×2 mesh, with the ions' part from the harmonic modes at Γ. One soft mode can dominate that part in a cell.", "known_error": "These weren't themselves checked against measurements. In 356 oxide cells both constants were a median 2% above those of a method in VASP, whose static constant erred by about 25% against measured oxides. That one was 1.6 to 1.8 times too high for five of nine films with much La or Zr, and only 0.4 to 0.6 of the four highest measured constants, those of Nb₂O₅, SrTa₂O₆, LaLuO₃ and a bismuth borate.", "electronic_dielectric_constant": 4.89, "static_dielectric_constant": 29.5, "mean_born_charges_e": {"Bi": 4.62, "O": -2.63, "Ta": 6.45, "Ti": 5.34}}, "run_times": ["r²SCAN+rVV10 relaxation, perturbation theory with a field and Allen–Feldman sums in our DFT code (96 atoms): 601 s on 16 vCPUs (AMD EPYC)."]}